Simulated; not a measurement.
{"property": "core-level binding energies and their shifts (XPS)", "surface": "fluorinated anatase TiO₂(101), with 5.2 terminal F and 5.2 bridging F per nm²", "species": "iPrOH (isopropanol), adsorbed whole. Its O is bonded to 1 Ti of the surface. It donates 1 hydrogen bond.", "structure_from": "r²SCAN+rVV10 in our DFT code relaxed it, after a search with a learned potential. It's the lowest structure found in which the adsorbate stays whole, and its reactions, which may lead lower, weren't searched for. In that functional it lies at -0.73 eV from the clean slab and the free adsorbate.", "series": ["Core levels after adsorption of water and the alcohols, ROH, on fluorinated anatase TiO₂(101), with 5.2 terminal F and 5.2 bridging F per nm², changing the group R", "Core levels after adsorption of iPrOH on fluorinated crystalline oxides, changing the oxide"], "slab": "The slab was cut from the bulk crystal, with 4 corrugated layers, of which the lowest is held. Some of the top layer's O were each exchanged for two F, at places that were sought with the learned potential PET-MAD and ranked in r²SCAN+rVV10. Its back has the same ending, which is held too. Here its cell has 24 F, 48 Ti, 85 O, 3 C and 8 H in all, on 1.16 nm², which makes 0.86 of the added species per nm².", "definition": "A binding energy is the energy that takes one electron out of that atom's core shell, with the other electrons relaxed and the nuclei held, as in the main line of an X-ray photoelectron spectrum (XPS). It counts from the clean face's vacuum level, with the substrate's own lines held where they are on the clean face, as spectra are aligned in practice. A measured spectrum counts from the sample's Fermi level, and so lies several eV lower, so it's the distances between the lines here, the substrate's included, that compare with one. A shift is this line less the other, so that a positive one is a higher binding energy. Its initial-state part is the change in the depth of the shell's Kohn–Sham level without a hole, and its final-state part is the rest, which is negative where the hole is better screened. Satellites, multiplets and vibrations are left out.", "method": "Plane-wave PAW DFT in VASP 6.6.1, in r²SCAN, HSE06 and PBEsol, all on that one structure, with a cutoff of 450 eV, real-space projectors, Gaussian smearing of 0.05 eV, the Γ point, and the Coulomb kernel cut off across the vacuum. The PAW files are F, Ti_sv, O, C and H. Each energy is the difference of two self-consistent total energies, with and without the hole (ΔSCF). The hole is spherical and has no spin, and the rest of the core is frozen. The runs have no spin. The electron leaves the slab. Our own classical correction turns the thin slab, with a hole in every cell, into a thick solid with one hole. It treats the hole as a charge in a layered dielectric (after Komsa and Pasquarello, Phys. Rev. Lett. 110, 095505, 2013), whose permittivity is the slab's own answer to a field in r²SCAN. With a hole the bands' fillings are held, with few or no empty bands, so VASP's warnings of too few bands and of their order are expected. The energy is minimised until a step gains under 3 meV, or for at most 16 steps (twice, if those still gain over 30), in PBEsol from the ground state's orbitals, and then in each other functional from the last one's. That aims at the state which grows out of the ground state, though where the hole pulls an empty level down, electrons can drift into it. Charges are Bader's, from critic2, and count the hole's own. They're only a rough guide to a shift, since a hole makes its atom's basin swell, and the border between two atoms of one element moves easily. So a species' gain of Bader electrons overstates what the hole draws from the slab, most of all where its atom is bonded to the surface. A bond here is a distance within about 0.4 Å of the sum of two covalent radii.", "scale": "The calculation gives only differences, so each functional is made to match one measured line of each element, which no shift depends on: O 1s at 539.9 eV in H2O gas (as given by Ozaki et al., 2016); C 1s at 290.84 eV in CH4 gas (as given by Wang and Chong, 2025); Ti 2p3/2 at 453.8 eV from the Fermi level in titanium (as given by the X-Ray Data Booklet), with HSE06 made to match r²SCAN on TiCl4 gas instead. ", "known_errors": "Our lab check was on OH, water and small molecules on oxides, half of them on TiO₂. r²SCAN missed 14 measured shifts between two lines of one element in one sample by 0.30 eV on average, or 11% of their mean size (HSE06 by 0.31 eV and PBEsol by 0.29 eV), and by 1.1 at most, and had the right sign in 14 of the 14 of 0.2 eV or more. It missed 4 distances between lines of unlike elements by 0.34 eV on average, or 0.16% (HSE06 by 0.26 eV and PBEsol by 0.53 eV), and by 0.5 at most. That met our own marks. It had no case like this one, with such a species on this sort of substrate, so these values' errors may be larger. A transition metal's own line in a compound is less sure: r²SCAN missed 6 measured shifts of Ti, Cr, Fe and Co between gases by 0.45 eV on average, or 18% (HSE06 by 0.30 eV). The scale of Ti is set in a metallic crystal, and carries over to other materials less well. On such scales r²SCAN's binding energies of gases were off from measurements by -0.1 to +0.1 eV for Sn, -1.2 to -0.3 eV for Ti, -1.1 to -0.3 eV for Cr, +0.3 to +0.4 eV for Fe and +0.2 to +0.9 eV for Co (at most 0.3%), and no other element was tested. A distance between such a line and another element's has that error too, and shifts between like compounds should be surer. On the molecules by which we chose the PAW files, r²SCAN's shifts differed on average from those of all-electron PySCF, whose whole core relaxes, by 0.03 eV for O (2%; 8 molecules; 0.05 eV in the final-state part alone), 0.05 eV for C (1%; 10 molecules; 0.03 eV in the final-state part alone) and 0.09 eV for Ti (3%; 3 molecules; 0.10 eV in the final-state part alone). In tests on a few insulators and semiconductors, a line moved by 0.03 eV on average and 0.16 at most with the holes twice as far apart, at the same coverage (21 holes, in PBEsol); by 0.03 eV on average and 0.10 at most with a thicker slab (9 holes, in PBEsol); by 0.01 eV on average and 0.08 at most with a finer k-mesh (15 holes, in PBEsol); by 0.03 eV on average and 0.13 at most with a cutoff of 600 eV and exact projectors (9 holes, in r²SCAN). Between our thin slabs of one compound, the distance of the substrate's own lines from each other varies by up to about 0.4 eV (0.7 in SrTiO₃). No shift of a surface species from a free molecule was checked against measurements, and such a one also has the error of the face's vacuum level. The lines are for this coverage, and include the field of the species in the other cells. In three PBEsol tests outside metals, a quarter of the coverage moved a line by 0.14 to 0.37 eV, or 14 to 27% of the species' change to the vacuum level. A line also depends on its structure: bonds 0.02 Å shorter moved one molecule's Hf 4f by 0.22 eV.", "substrate": {"about": "Its own lines are of a hole on one atom near the clean slab's middle, which is only 8 Å under its outermost atoms, moved by their initial-state shifts to the mean of that element's atoms there.", "binding_energy_eV": {"Ti 2p3/2": {"r²SCAN": 465.16, "HSE06": 465.6, "PBEsol": 464.58}, "O 1s": {"r²SCAN": 537.34, "HSE06": 537.54, "PBEsol": 537.26}}, "electronic_permittivity_in_the_slab's_middle_in_r²SCAN": 6.1, "change_of_the_vacuum_level_from_the_clean_face's_in_r²SCAN_eV": -1.04}, "lines": [{"line": "O 1s", "atom": "O1", "which_is": "O in iPrOH, bonded to H and C, and to Ti of the surface", "atoms_like_it_with_itself": 1, "bond_lengths_ang": {"H": [0.97], "C": [1.48], "surface Ti": [2.15]}, "hydrogen_bonds": ["donated to F, 1.84 Å from the H"], "height_over_the_clean_face's_outermost_heavy_atom_ang": 0.1, "binding_energy_eV": {"r²SCAN": 539.43, "HSE06": 539.55, "PBEsol": 539.34}, "shifts": [{"from": "the substrate's own line", "eV": {"r²SCAN": 2.09, "HSE06": 2.02, "PBEsol": 2.08}, "initial-state_part_in_r²SCAN_eV": 0.38, "final-state_part_in_r²SCAN_eV": 1.71}, {"from": "free iPrOH's O bonded to H and C", "eV": {"r²SCAN": 0.93, "HSE06": 1.06, "PBEsol": 0.78}, "initial-state_part_in_r²SCAN_eV": 3.07, "final-state_part_in_r²SCAN_eV": -2.14}], "in_r²SCAN": {"bader_charge_without_and_with_the_hole_e": [-1.17, -0.84], "species'_gain_of_bader_electrons_with_the_hole": 0.2, "correction_for_the_hole's_images_already_included_eV": 3.59}}, {"line": "C 1s", "atom": "C2", "which_is": "C in iPrOH, bonded to H, O and 2 C", "atoms_like_it_with_itself": 1, "bond_lengths_ang": {"H": [1.09], "O": [1.48], "C": [1.51, 1.51]}, "height_over_the_clean_face's_outermost_heavy_atom_ang": 1.2, "binding_energy_eV": {"r²SCAN": 292.85, "HSE06": 293.01, "PBEsol": 292.76}, "shifts": [{"from": "free iPrOH's C bonded to H, O and 2 C", "eV": {"r²SCAN": 0.59, "HSE06": 0.71, "PBEsol": 0.45}, "initial-state_part_in_r²SCAN_eV": 1.95, "final-state_part_in_r²SCAN_eV": -1.36}], "in_r²SCAN": {"bader_charge_without_and_with_the_hole_e": [0.39, -0.6], "species'_gain_of_bader_electrons_with_the_hole": 0.14, "correction_for_the_hole's_images_already_included_eV": 3.78}}, {"line": "C 1s", "atom": "C3", "which_is": "C in iPrOH, bonded to 3 H and C", "atoms_like_it_with_itself": 2, "bond_lengths_ang": {"H": [1.09, 1.09, 1.09], "C": [1.51]}, "height_over_the_clean_face's_outermost_heavy_atom_ang": 2.0, "binding_energy_eV": {"r²SCAN": 291.03, "HSE06": 291.12, "PBEsol": 290.94}, "shifts": [{"from": "free iPrOH's C bonded to 3 H and C (the mean of 2 such atoms, at 290.64 eV in r²SCAN, which lie from 290.56 to 290.73)", "eV": {"r²SCAN": 0.39, "HSE06": 0.47, "PBEsol": 0.27}, "initial-state_part_in_r²SCAN_eV": 1.52, "final-state_part_in_r²SCAN_eV": -1.13}], "in_r²SCAN": {"bader_charge_without_and_with_the_hole_e": [0.05, -1.12], "species'_gain_of_bader_electrons_with_the_hole": 0.09, "range_of_the_like_atoms'_initial-state_shifts_from_this_one_eV": [0.0, 0.09], "correction_for_the_hole's_images_already_included_eV": 3.93}}, {"line": "Ti 2p3/2", "atom": "Ti4", "which_is": "surface Ti bonded to 2 F and 4 O, and to O of the species", "atoms_like_it_with_itself": 1, "bond_lengths_ang": {"F": [1.76, 1.96], "O": [1.89, 2.06, 2.13, 2.23], "species O": [2.15]}, "height_over_the_clean_face's_outermost_heavy_atom_ang": -1.4, "doubt": "Its energy was slow to settle, probably as electrons drifted into a level that the hole pulls down. So every functional's value may include some or all of that transfer, and a measured line may be split, or lie higher. The functionals differ by over 1 eV, which is far more than usual.", "binding_energy_eV": {"r²SCAN": 465.86, "HSE06": 466.31, "PBEsol": 465.26}, "shifts": [{"from": "the substrate's own line", "eV": {"r²SCAN": 0.7, "HSE06": 0.71, "PBEsol": 0.68}, "initial-state_part_in_r²SCAN_eV": 0.43, "final-state_part_in_r²SCAN_eV": 0.27}], "in_r²SCAN": {"bader_charge_without_and_with_the_hole_e": [2.39, 2.17], "correction_for_the_hole's_images_already_included_eV": 3.35}}], "agreement_of_the_functionals": {"shifts_whose_sign_they_agree_on": 5, "shifts_whose_sign_they_disagree_on": 0, "their_mean_span": "0.17 eV, or 18% of the shifts' mean size"}, "clean_face's_top_atoms'_binding_energies_in_r²SCAN_eV": ["Ti bonded to 2 F and 4 O, 1.7 Å deep: 465.72", "O bonded to 3 Ti, 2.0 Å deep: 537.49", "Ti bonded to 5 O and F, 2.8 Å deep: 465.37", "O bonded to 3 Ti, 2.5 Å deep: 537.62", "O bonded to 3 Ti, 3.4 Å deep: 537.31"], "structure": {"about": "In Å, with z along the outward normal. The atoms with lines are numbered, and the rest of the species and the slab's nearest atoms follow.", "cell_ang": [[11.325, 0.0, 0.0], [0.0, 10.247, 0.0], [0.0, 0.0, 28.0]], "atoms": ["O1 0.00 0.00 0.00", "C2 0.37 0.87 1.14", "C3 1.45 0.21 1.98", "Ti4 1.22 -0.93 -1.51", "C -0.90 1.17 1.90", "H 1.10 -0.74 2.39", "H 2.35 0.04 1.40", "H 1.70 0.88 2.80", "H 0.75 1.77 0.67", "H -1.65 1.61 1.25", "H -1.31 0.26 2.35", "H -0.68 1.87 2.70", "H -0.73 -0.58 0.28", "F 1.62 -1.97 -0.14", "F -2.36 -1.35 -0.08", "O -0.55 -1.31 -2.04", "F 1.85 0.90 -1.21", "O 3.18 -1.24 -2.07", "O 1.31 -2.75 -2.60", "O 1.25 0.18 -3.45", "F -0.54 3.76 -0.05", "F -2.51 0.93 -1.18", "Ti -2.52 -0.99 -1.83", "Ti -0.53 -3.11 -2.83", "Ti 3.16 -3.06 -2.81", "Ti 1.39 1.99 -2.84", "F 3.24 3.70 -0.09", "F 5.05 -1.35 -0.06", "O -0.50 2.30 -2.50", "O 1.36 3.85 -2.03", "F -4.24 3.72 -0.07"]}, "run_times": ["the ground state of a slab in VASP, in PBEsol and then r²SCAN and then HSE06, with its answer to a field (168 atoms): 5,884 s on 16 vCPUs (Intel Xeon).", "a core hole of a slab in VASP, in PBEsol and then r²SCAN and then HSE06, 4 runs (168 atoms): 3,463 to 4,142 s each on 16 vCPUs (AMD EPYC, Intel Xeon)."]}